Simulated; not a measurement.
{"formula": "V4WMo5", "space_group": "P4/mmm", "property": "relaxed structure and formation energy", "method": {"name": "r²SCAN", "program": "dft", "known_error": "On alloys and other crystals with few anions or none in our tests, it missed measured formation enthalpies by 0.05 eV per atom and volumes by 1.5% on average. Its competing phases and elements may have used any of our builds. Put on one zero, their energies agreed within 0.13 meV per atom in nine of ten, but about one magnetic run in fifty ended in another state."}, "notes": ["A learned potential took the relaxation's first steps, and DFT finished it. No distortion of lower symmetry was looked for, except any that an order of spins or orbitals brings, so the crystal may be unstable against one.", "The values with spin–orbit coupling rest on a further run, with no atom moved. All the others leave it out.", "The hull is built from a list of measured and predicted phases of these elements, in the same method. Most of those were relaxed by a learned potential and then loosely by DFT, which in a few left the potential's cell as it was.", "In our tests the cohesive energies of 22 transition metals missed by 0.4 eV per atom on average, and a compound carries its elements' errors in proportion.", "The states at the Fermi level are averaged over about 0.1 eV.", "A label such as V1 counts that element's sites, in the structure's order.", "The formation energy is relative to bcc V, bcc W and bcc Mo.", "Our list of phases has no other structure of this formula, so none was compared."], "values": {"formation_energy_eV_per_atom": -0.118, "energy_above_hull_meV_per_atom": 12, "cohesive_energy_eV_per_atom": 5.6, "band_gap_eV": 0.0, "states_at_fermi_level_per_eV_per_atom": 0.55, "unenhanced_sommerfeld_coefficient_mJ_per_K2_per_mol_of_atoms": 1.29, "density_g_per_cm3": 9.86, "volume_Å3_per_atom": 14.6, "magnetic_order": "none", "formation_energy_with_spin_orbit_eV_per_atom": -0.115, "band_gap_with_spin_orbit_eV": 0.0, "states_at_fermi_level_with_spin_orbit_per_eV_per_atom": 0.55, "dimensions_of_bonding": 3, "is_polar": false, "nearest_neighbours_Å": {"V–Mo": 2.66, "W–Mo": 2.7}, "neighbours": {"V1": "8 Mo at 2.66 Å, 5 V (1 at 3.04 and 4 at 3.08 Å) and 1 W at 3.12 Å", "V2": "8 Mo at 2.66 Å and 6 V (2 at 3.04 and 4 at 3.08 Å)", "W": "8 Mo at 2.70 Å, 4 W at 3.08 Å and 2 V at 3.12 Å", "Mo1": "8 V at 2.66 Å and 6 Mo (2 at 3.04 and 4 at 3.08 Å)", "Mo2": "4 V at 2.66 Å, 4 W at 2.70 Å and 6 Mo (1 at 3.05, 4 at 3.08 and 1 at 3.19 Å)", "Mo3": "8 V at 2.66 Å and 6 Mo (1 at 3.04, 1 at 3.05 and 4 at 3.08 Å)"}, "lowest_mixture_of_other_formulas": [{"formula": "V2Mo3", "space_group": "R-3m", "share_of_atoms": 0.625, "formation_energy_eV_per_atom": -0.137, "structure_is_from": "Alexandria"}, {"formula": "V4Mo5", "space_group": "C2/m", "share_of_atoms": 0.225, "formation_energy_eV_per_atom": -0.135, "structure_is_from": "OQMD"}, {"formula": "VW2", "space_group": "I4/mmm", "share_of_atoms": 0.15, "formation_energy_eV_per_atom": -0.096, "structure_is_from": "OQMD"}], "energy_above_that_mixture_meV_per_atom": 12}, "structure": {"cell": {"a": 3.083, "c": 15.363}, "sites": [["V", "2g", 0, 0, 0.2032], ["V", "2g", 0, 0, 0.401], ["W", "1a", 0, 0, 0], ["Mo", "1d", 0.5, 0.5, 0.5], ["Mo", "2h", 0.5, 0.5, 0.1038], ["Mo", "2h", 0.5, 0.5, 0.302]], "relaxed_in": "r²SCAN", "before_relaxation": {"source": "a calculated one from the Alexandria database", "space_group": "P4/mmm", "cell": {"a": 3.099, "c": 15.447}, "sites": [["V", "2g", 0, 0, 0.2035], ["V", "2g", 0, 0, 0.4012], ["W", "1a", 0, 0, 0], ["Mo", "1d", 0.5, 0.5, 0.5], ["Mo", "2h", 0.5, 0.5, 0.1041], ["Mo", "2h", 0.5, 0.5, 0.3021]]}}, "notes_on_the_results": {"notes": ["The relaxed crystal is itself among the listed phases, one from Alexandria.", "No lower state came from starting with parallel spins."]}, "run_times": {"relaxation_and_ground_state": ["The learned potential PET-OMat, first guess at the structure, which DFT may not use (10 atoms): 12 s on 4 vCPUs (AMD EPYC).", "r²SCAN single point, 5 runs (10 atoms): from 10 s (256 k-points, light settings) to 20 s (256 k-points, spin-polarised, light settings) on 4 vCPUs (AMD EPYC), summing to 79 s.", "r²SCAN relaxation (10 atoms, 288 k-points, 5 steps): 10 s on 16 vCPUs (AMD EPYC).", "r²SCAN single point with band energies (10 atoms, 324 k-points, bands at 162 k-points): 10 s on 16 vCPUs (AMD EPYC).", "r²SCAN single point with density of states (10 atoms, 162 k-points, 1,296-point k-mesh for the density of states): 22 s on 4 vCPUs (AMD EPYC).", "r²SCAN+SOC single point with density of states (10 atoms, 162 k-points, 1,296-point k-mesh for the density of states): 21 s on 16 vCPUs (AMD EPYC).", "Together these used 18 vCPU-minutes."]}}